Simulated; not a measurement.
{"formula": "Ca2TaNbN4", "space_group": "P2/m", "property": "plasma frequency and Fermi velocity", "method": {"name": "r²SCAN", "program": "The DFT code and BoltzTraP2 26.3.1", "known_error": "In our tests on 28 metals, its plasma frequencies missed the measured ones by 13% in the median and were mostly too high, most of all in the magnets Fe and FeSn, at 1.7 and 2.6 times the measured."}, "notes": ["BoltzTraP2 interpolated the bands from 4246 irreducible k-points. The sums over the Fermi surface are at 300 K, without spin–orbit coupling. The plasma frequency is Drude's, unscreened. All electrons are taken to have one mean free path λ, which isn't calculated. Correlations that make electrons heavier are left out."], "values": {"plasma_frequency_eV": 4.75, "rms_fermi_velocity_1e5_m_per_s": 5.5, "resistivity_times_mean_free_path_1e-16_ohm_m2": 12.6, "lowest_plasma_frequency_eV": 3.5, "highest_plasma_frequency_eV": 5.29, "resistivity_times_mean_free_path_along_best_axis_1e-16_ohm_m2": 10.3, "resistivity_times_mean_free_path_along_worst_axis_1e-16_ohm_m2": 22.2}, "structure": {"cell": {"a": 5.494, "b": 3.167, "c": 5.84, "beta": 108.27}, "sites": [["Ca", "1a", 0, 0, 0], ["Ca", "1e", 0.5, 0.5, 0], ["Ta", "1f", 0, 0.5, 0.5], ["Nb", "1g", 0.5, 0, 0.5], ["N", "2m", 0.2332, 0, 0.7127], ["N", "2n", 0.2578, 0.5, 0.2859]], "relaxed_in": "r²SCAN", "starting_structure": "a calculated one from the Alexandria database"}, "ground_state": {"method": "r²SCAN", "program": "dft", "energy_above_hull_meV_per_atom": 36, "magnetic_order": "none"}, "notes_on_the_results": {"notes": ["The plasma frequency is 5.29 eV along a, 5.24 along b and 3.50 normal to the ab plane, with a root mean square of 4.75. On their own k-mesh, these sums have 0.34 states per eV and atom at the Fermi level.", "The resistivity times λ is 10.3 × 10⁻¹⁶ Ω m² along a, 10.4 along b and 22.2 normal to the ab plane, with a harmonic mean of 12.6."]}, "run_times": {"this_property": ["r²SCAN single point with band energies, 8 runs (8 atoms, 420 k-points): from 7 s (bands at 215 k-points) to 20 s (bands at 2,123 k-points) on 16 vCPUs (AMD EPYC), summing to 91 s.", "BoltzTraP2, band interpolation and Boltzmann transport, 3 runs (8 atoms, 3 bands): from 5 s (215 irreducible k-points) to 10 s (1,552 irreducible k-points) on 4 vCPUs, summing to 20 s.", "BoltzTraP2, band interpolation and Boltzmann transport (8 atoms, 3 bands, 4,246 irreducible k-points): 40 s on 32 vCPUs (Intel Xeon).", "Together these used 47 vCPU-minutes."]}}